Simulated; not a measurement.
{"material": "amorphous Si₉Se₉₁", "nominal_atomic_percent": {"Se": 91.0, "Si": 9.0}, "how_its_cells_were_made": "A learned potential (a NEP) cooled 6 melts of about 100 atoms (starting temperature 1200 K) at 0.7 K/ps, under 0.3 GPa, and another, PET-MAD, annealed them. VASP, in r²SCAN+rVV10 without spin, then relaxed each glass's atoms and volume at 0 K. The melts were cooled under a load, which was chosen to bring six trial glasses near their measured densities. So fast a quench leaves more disorder than a real glass has, and the composition may really crystallise or unmix.", "cell": "Number 5 of 6. One cell's values scatter about the glass's.", "atoms_in_the_cell": {"Se": 91, "Si": 9}, "structure": {"method": "A learned potential's quench, last relaxed in r²SCAN+rVV10 by our DFT code.", "cubic_cell_side_angstrom": 14.737, "positions_angstrom": {"Se": [[4.51, 9.89, 10.21], [9.86, 9.8, 9.48], [3.27, 8.56, 5.14], [8.76, 4.52, 12.97], [9.78, 5.73, 8.99], [3.85, 10.07, 0.55], [2.4, 5.34, 0.55], [5.73, 2.5, 1.49], [4.19, 14.09, 0.27], [9.3, 12.75, 7.14], [4.73, 1.69, 3.53], [5.36, 11.24, 7.0], [8.35, 10.92, 0.38], [3.82, 4.26, 6.5], [5.24, 13.48, 11.07], [5.13, 3.84, 12.73], [12.74, 12.16, 11.96], [10.73, 2.43, 8.24], [14.33, 2.89, 0.09], [8.22, 12.5, 2.12], [8.71, 10.52, 7.53], [7.39, 0.87, 12.9], [4.45, 12.66, 5.36], [2.12, 2.76, 7.07], [4.53, 0.02, 7.91], [8.54, 1.19, 0.21], [6.66, 0.76, 6.98], [3.59, 0.45, 11.44], [1.9, 6.73, 4.6], [6.45, 5.73, 8.33], [13.42, 1.43, 4.56], [0.97, 5.77, 11.85], [7.86, 11.78, 11.56], [9.7, 0.39, 4.8], [1.89, 3.3, 14.24], [1.62, 11.1, 4.11], [4.89, 11.33, 3.46], [11.78, 0.1, 3.62], [12.83, 9.25, 7.46], [2.54, 1.56, 2.77], [10.52, 3.41, 11.84], [3.49, 8.23, 2.01], [6.6, 7.96, 7.57], [11.51, 5.66, 5.96], [12.01, 13.8, 10.45], [2.28, 12.29, 8.88], [9.28, 3.2, 2.52], [13.37, 3.51, 3.35], [6.69, 11.61, 13.56], [9.12, 7.2, 1.2], [2.29, 11.84, 12.59], [10.8, 0.88, 14.36], [0.38, 0.8, 11.43], [13.63, 4.97, 5.11], [13.51, 5.13, 0.23], [0.04, 8.36, 14.03], [6.14, 7.64, 14.33], [8.15, 9.47, 10.98], [0.35, 13.12, 3.97], [7.36, 2.87, 9.89], [7.12, 4.17, 2.31], [2.54, 14.07, 1.99], [5.6, 7.21, 1.94], [7.2, 11.05, 3.65], [0.63, 9.29, 10.32], [5.19, 5.96, 11.67], [8.12, 14.37, 8.4], [11.22, 7.99, 0.57], [12.46, 7.53, 10.99], [13.52, 4.43, 8.99], [12.89, 11.45, 8.49], [14.68, 6.29, 8.11], [0.74, 0.18, 13.75], [6.63, 7.94, 5.22], [0.57, 9.78, 2.49], [9.45, 6.39, 3.39], [3.37, 4.91, 4.29], [4.14, 8.47, 13.56], [10.97, 11.99, 13.49], [2.41, 8.72, 7.41], [11.44, 10.07, 1.62], [13.89, 8.28, 3.6], [12.56, 12.86, 6.71], [0.03, 13.6, 6.22], [12.83, 1.06, 11.44], [9.53, 2.71, 4.81], [4.39, 5.66, 9.48], [11.92, 9.53, 3.87], [11.46, 13.53, 0.47], [3.02, 0.72, 6.3], [8.98, 8.19, 4.81]], "Si": [[0.63, 6.13, 14.07], [2.77, 14.01, 13.22], [11.5, 4.6, 7.96], [7.21, 3.05, 12.18], [3.59, 11.9, 10.73], [9.52, 3.6, 9.78], [13.74, 8.12, 9.19], [14.59, 7.77, 11.83], [3.57, 10.51, 8.2]]}}, "density": {"method": "The volume that VASP's r²SCAN+rVV10 gave after the learned potential's quench.", "known_error": "It was about 4% under the measured density in 32 chalcogenide glasses and films.", "g_per_cm3": 3.86}, "thermal_conductivity": {"method": "Calculated by the harmonic theory of Allen and Feldman, in r²SCAN+rVV10 without spin, by our plane-wave PAW DFT code. That relaxed the cell's atoms again at its volume, to 0.003 eV/Å, and found its force constants by perturbation theory, at 300 eV and Γ. They were interpolated to 4×4×4 wavevectors, with the long-ranged forces of the Born charges. A mode's diffusivity sums its couplings to the others by the heat flux, and we gave that sum's delta function a Gaussian's standard deviation of 0.38 meV, which is four spacings of the lower half of the modes. The modes have Bose–Einstein statistics, and the structure is frozen at every temperature. Anharmonicity, the long free paths of sound waves, any electrons' heat and a film's interfaces are left out.", "known_error": "It usually reads low, and it failed its check on changes. For about 35 chalcogenide glasses and films at room temperature, it gave a median of about 0.75 of the measured value, and 0.6 to 1.15 for eight in ten. Most bulk selenides read about 0.7, as did Ge₂Sb₂Te₅, the best-measured film, while one laboratory's films and two Te-rich glasses mostly read high. It followed the changes among bulk Ge–Ga–Se glasses, but among like tellurides it did worse than assuming none. Other temperatures are unchecked, and many such glasses soften or crystallise below 600 K.", "at_300_k_w_per_m_k": 0.123, "along_x_y_and_z_at_300_k_w_per_m_k": [0.111, 0.121, 0.138], "by_temperature_w_per_m_k": {"100 K": 0.114, "150 K": 0.119, "200 K": 0.121, "250 K": 0.123, "300 K": 0.123, "400 K": 0.124, "500 K": 0.124, "600 K": 0.125}}, "dielectric_response": {"method": "Perturbation theory in r²SCAN+rVV10 by our DFT code, on one shifted k-point, with the ions' part from the harmonic modes at Γ. One soft mode can dominate that part in a cell.", "known_error": "These weren't checked against measurements, and defect levels in a quenched cell's gap can inflate them. In 99 chalcogenide cells the electronic constant was a median 6% above that of a method in VASP, and the static one 9%.", "electronic_dielectric_constant": 6.19, "static_dielectric_constant": 7.49, "mean_born_charges_e": {"Se": -0.22, "Si": 2.25}}, "run_times": ["r²SCAN+rVV10 relaxation, perturbation theory with a field and Allen–Feldman sums in our DFT code (100 atoms): 1,504 s on 16 vCPUs (AMD EPYC)."]}